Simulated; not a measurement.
{"material": "amorphous SiO₂/largely crystalline HfO₂ with an oxide layer of 50% Ce and 50% Li", "family": "dipole layers between amorphous silica and largely crystalline hafnia", "design": {"dopant": "Li", "codopant": "Ce", "share": 50}, "added_cations_1e14_per_cm2": {"Ce": 3.63, "Li": 3.63}, "method": "Learned potentials made this structure. NEP89 quenched the two films, and PET-MAD relaxed them, and then, with every mass set to 25 u, melted the middle of the stack at 5000 K, held it at 3200 K for 4.5 ps, cooled it to 1400 K in 9 ps and then to 100 K, and relaxed it. r²SCAN at 500 eV (PAW, Γ point, dipole correction) then relaxed it for up to 12 steps, towards 0.12 eV/Å. Atoms tagged 0 stayed where the potentials put them, and those tagged 2 moved as one body. The undoped stacks' and crystalline oxides' values were calculated beforehand in the DFT code, with the same PAW files. A threshold shift is the vacuum step of a blank, which is the same stack with a layer of HfO₂, less this stack's.", "check_against_measurements": "This method missed its check: for six elements, differences between mean shifts were 0.32 V off, where 0.25 was allowed and predicting no change gives 0.44. That supports a large change's direction, and not its size. The other quantities are unchecked. No measured shift was compared for Ce. No measured shift was compared for Li.", "limits": "There is no silicon channel, gate metal or fixed charge, and the layer was put at the interface by hand. The potentials have no explicit long-range electrostatics. PET-MAD's energies favour large dipoles more than r²SCAN's do, so it probably exaggerates differences between layers. The slab's free faces can set its gap. The melt's height is fixed by an assumed volume for each oxide, which the added thickness mostly repeats.", "note": "This is one small glass. Its step scatters from glass to glass by 0.6 to 1.2 V, depending on the layer, so only the mean of many is a prediction. A state's shares are as the DFT code divides it among the atoms, and another division would give other shares.", "zero_of_the_shifts": "The blank only adds HfO₂ to HfO₂, which should shift nothing, yet its vacuum step lies 0.26 ± 0.05 V from that of the stack with no layer, for an unknown cause. So the zero of these shifts is unsure by about that much, and those from the blank were mostly more negative than the measured ones.", "threshold_shift_of_all_cells_V": {"mean": -0.729, "standard_error": 0.064, "cells": 121, "mean_from_the_stack_with_no_layer": -0.467}, "r2SCAN": {"vacuum_step_hafnia_less_silica_eV": -0.737, "slab_gap_eV": 0.401, "highest_filled_state_shares": {"O": 0.96, "Si": 0.0, "Hf": 0.04, "Li": 0.0, "Ce": 0.0}, "lowest_empty_state_shares": {"O": 0.04, "Si": 0.0, "Hf": 0.0, "Li": 0.0, "Ce": 0.95}, "threshold_shift_V": -0.908, "largest_force_left_eV_per_angstrom": 0.065, "dopants": {"Ce": {"effective_coordination_number": 4.87, "oxygen_bond_angstrom": 2.238, "share_of_its_oxygens_on_Si": 0.57, "share_of_its_oxygens_on_Hf": 0.52}, "Li": {"effective_coordination_number": 2.88, "oxygen_bond_angstrom": 1.915, "share_of_its_oxygens_on_Si": 0.6, "share_of_its_oxygens_on_Hf": 0.4}}, "Si_O_Si_bridges": 40, "oxygens_on_one_Si": 16, "O_O_bonds": 0}, "structure_from_the_learned_potentials": {"cell_angstrom": [10.5, 10.5, 29.0], "elements": "O O O O O O Si Si Si O O O Si O Si Si Si Si O O O O O Si O O O Si O O Si O O O Si O O O Si O O Si O O O O O Si Si O Si O O O O O Si O O Si O Si O Si Si Si O O Si O O O O Hf Hf O Hf Hf O O Hf O O O Hf O O O O O O O Hf O Hf O O O O O Hf Hf O O O Hf Hf Hf O Hf O Hf O O O Hf O Hf O O O O O Hf O O O O O Hf O O Hf O Hf O O O Hf O O Hf Hf O O Li Li O Ce O Ce O O O Ce Ce O O O Li Li O", "tags": "110011000000110100011000011101011011011011000001000010111000010101010111122221121222212121222121212221222112111121121212212111122212111111112212111111111111111111", "positions_angstrom": [[6.701, 4.06, 12.944], [0.795, 6.43, 12.097], [2.245, 6.961, 6.249], [9.739, 0.756, 5.462], [0.338, 1.306, 11.22], [6.396, 10.151, 10.839], [4.377, 3.445, 7.03], [8.325, 4.834, 6.811], [2.793, 5.748, 7.177], [3.972, 4.904, 6.398], [1.731, 2.239, 9.1], [9.006, 8.667, 5.79], [6.753, 2.457, 16.356], [3.548, 0.335, 12.621], [6.05, 4.673, 9.038], [7.525, 0.226, 11.935], [5.438, 9.182, 6.866], [8.047, 7.608, 6.587], [8.058, 1.578, 7.233], [0.463, 3.937, 11.036], [4.262, 8.173, 10.548], [2.16, 9.079, 7.999], [0.265, 2.458, 7.039], [9.608, 6.411, 8.821], [4.755, 3.789, 8.59], [6.744, 3.865, 10.271], [5.741, 6.778, 12.812], [0.044, 10.212, 11.438], [3.973, 8.956, 6.191], [9.247, 5.05, 12.907], [6.451, 1.424, 7.111], [7.607, 1.836, 11.771], [3.768, 5.745, 11.121], [10.213, 9.863, 7.669], [10.215, 5.334, 11.624], [9.39, 5.977, 10.355], [1.187, 9.284, 5.592], [5.699, 6.18, 9.482], [4.156, 6.285, 12.63], [9.506, 5.06, 7.923], [0.844, 0.349, 16.856], [4.725, 4.669, 16.272], [5.422, 9.258, 8.51], [1.712, 4.614, 7.649], [3.032, 2.526, 6.916], [6.487, 8.022, 6.46], [5.645, 2.652, 6.398], [4.196, 6.737, 9.873], [9.346, 2.083, 6.373], [3.34, 6.514, 8.49], [2.411, 8.58, 6.464], [6.914, 4.845, 7.657], [7.149, 10.205, 13.429], [8.411, 7.38, 8.196], [0.621, 9.477, 10.115], [8.93, 10.067, 11.499], [1.203, 2.539, 10.646], [0.404, 7.352, 8.593], [8.251, 6.157, 5.874], [1.647, 2.975, 7.671], [6.047, 0.08, 6.307], [3.845, 1.336, 11.443], [5.942, 1.275, 8.644], [6.557, 3.077, 11.683], [10.173, 9.781, 6.048], [5.45, 10.499, 9.528], [8.738, 3.546, 5.889], [4.013, 0.535, 10.059], [0.667, 8.96, 8.613], [3.739, 9.364, 17.61], [2.636, 2.484, 11.452], [8.94, 9.163, 17.264], [5.747, 4.29, 19.991], [2.015, 4.458, 22.005], [9.012, 4.452, 22.012], [0.264, 0.316, 21.714], [0.269, 7.041, 23.107], [7.264, 8.75, 19.248], [5.525, 9.578, 19.845], [7.266, 5.567, 21.727], [9.964, 10.464, 18.502], [7.266, 0.318, 21.721], [5.518, 5.898, 23.538], [0.248, 3.038, 21.523], [3.765, 1.788, 23.107], [8.971, 9.542, 19.966], [2.014, 0.648, 23.524], [5.801, 6.95, 18.916], [5.512, 3.086, 23.491], [1.036, 9.411, 18.936], [2.024, 8.341, 23.47], [3.782, 8.29, 21.518], [0.26, 1.79, 23.106], [8.657, 4.245, 19.764], [3.773, 7.043, 23.106], [4.841, 4.604, 17.88], [9.019, 8.339, 23.484], [10.384, 5.492, 17.976], [2.019, 5.902, 23.53], [2.007, 3.088, 23.473], [5.519, 9.703, 22.002], [1.817, 8.875, 17.141], [9.015, 0.643, 23.531], [3.768, 0.318, 21.712], [5.523, 8.34, 23.481], [7.501, 2.22, 19.568], [5.095, 0.313, 18.263], [5.518, 4.452, 22.014], [2.797, 6.912, 17.421], [4.018, 3.308, 19.374], [0.491, 7.456, 16.444], [7.048, 5.299, 18.674], [5.51, 0.643, 23.529], [6.235, 8.98, 17.224], [7.716, 5.523, 16.748], [7.263, 1.789, 23.114], [3.421, 1.799, 18.099], [9.014, 9.702, 22.004], [2.084, 4.1, 19.803], [9.022, 5.896, 23.535], [3.773, 3.039, 21.525], [5.129, 6.205, 15.869], [3.77, 5.565, 21.722], [2.001, 1.902, 16.479], [5.448, 1.812, 19.608], [1.05, 3.419, 17.401], [5.078, 2.354, 11.818], [9.006, 3.086, 23.489], [7.261, 3.036, 21.528], [2.017, 9.707, 21.998], [5.82, 1.117, 16.531], [0.265, 5.564, 21.721], [4.747, 7.528, 17.399], [1.325, 2.711, 14.671], [0.135, 3.784, 19.167], [9.654, 1.926, 19.081], [0.74, 9.493, 12.687], [7.384, 0.433, 18.595], [1.49, 5.465, 16.713], [8.27, 6.993, 18.837], [0.263, 8.289, 21.521], [7.271, 7.043, 23.113], [9.084, 7.035, 16.973], [7.272, 8.288, 21.523], [3.204, 7.51, 13.104], [3.247, 10.269, 14.306], [0.006, 4.047, 14.154], [8.003, 1.775, 15.599], [1.142, 7.627, 13.864], [7.167, 3.143, 17.805], [7.271, 5.765, 14.076], [0.952, 5.532, 14.869], [5.824, 3.62, 15.594], [3.495, 1.459, 15.229], [7.532, 10.061, 15.597], [3.224, 3.015, 13.837], [8.254, 7.571, 15.106], [3.189, 4.201, 16.023], [3.952, 4.959, 13.554], [5.847, 8.277, 11.525], [3.113, 9.038, 11.745], [2.195, 9.008, 15.173]]}, "structure_after_r2SCAN": {"cell_angstrom": [10.5, 10.5, 29.0], "elements": "O O O O O O Si Si Si O O O Si O Si Si Si Si O O O O O Si O O O Si O O Si O O O Si O O O Si O O Si O O O O O Si Si O Si O O O O O Si O O Si O Si O Si Si Si O O Si O O O O Hf Hf O Hf Hf O O Hf O O O Hf O O O O O O O Hf O Hf O O O O O Hf Hf O O O Hf Hf Hf O Hf O Hf O O O Hf O Hf O O O O O Hf O O O O O Hf O O Hf O Hf O O O Hf O O Hf Hf O O Li Li O Ce O Ce O O O Ce Ce O O O Li Li O", "tags": "110011000000110100011000011101011011011011000001000010111000010101010111122221121222212121222121212221222112111121121212212111122212111111112212111111111111111111", "positions_angstrom": [[6.696, 4.047, 12.889], [0.826, 6.397, 12.033], [2.245, 6.961, 6.249], [9.739, 0.756, 5.462], [0.279, 1.309, 11.189], [6.338, 10.147, 10.817], [4.377, 3.445, 7.03], [8.325, 4.834, 6.811], [2.793, 5.748, 7.177], [3.972, 4.904, 6.398], [1.731, 2.239, 9.1], [9.006, 8.667, 5.79], [6.661, 2.449, 16.149], [3.564, 0.326, 12.558], [6.05, 4.673, 9.038], [7.492, 0.212, 11.865], [5.438, 9.182, 6.866], [8.047, 7.608, 6.587], [8.058, 1.578, 7.233], [0.432, 3.926, 11.012], [4.266, 8.152, 10.527], [2.16, 9.079, 7.999], [0.265, 2.458, 7.039], [9.608, 6.411, 8.821], [4.755, 3.789, 8.59], [6.776, 3.851, 10.234], [5.759, 6.775, 12.728], [-0.014, 10.216, 11.401], [3.973, 8.956, 6.191], [9.228, 5.072, 12.872], [6.451, 1.424, 7.111], [7.58, 1.819, 11.728], [3.762, 5.716, 11.105], [10.213, 9.863, 7.669], [10.207, 5.331, 11.595], [9.366, 5.991, 10.352], [1.187, 9.284, 5.592], [5.703, 6.174, 9.496], [4.171, 6.284, 12.596], [9.506, 5.06, 7.923], [0.738, 0.308, 16.664], [4.647, 4.69, 16.052], [5.422, 9.258, 8.51], [1.712, 4.614, 7.649], [3.032, 2.526, 6.916], [6.487, 8.022, 6.46], [5.645, 2.652, 6.398], [4.19, 6.715, 9.864], [9.346, 2.083, 6.373], [3.34, 6.514, 8.49], [2.411, 8.58, 6.464], [6.914, 4.845, 7.657], [7.14, 10.175, 13.356], [8.411, 7.38, 8.196], [0.634, 9.481, 10.114], [8.871, 10.05, 11.361], [1.162, 2.527, 10.622], [0.404, 7.352, 8.593], [8.251, 6.157, 5.874], [1.647, 2.975, 7.671], [6.047, 0.08, 6.307], [3.829, 1.336, 11.384], [5.942, 1.275, 8.644], [6.543, 3.068, 11.635], [10.173, 9.781, 6.048], [5.414, 10.507, 9.502], [8.738, 3.546, 5.889], [3.967, 0.539, 9.998], [0.667, 8.96, 8.613], [3.687, 9.352, 17.456], [2.595, 2.458, 11.425], [8.899, 9.161, 17.086], [5.684, 4.272, 19.755], [1.925, 4.466, 21.764], [8.922, 4.459, 21.77], [0.174, 0.324, 21.473], [0.179, 7.049, 22.866], [7.183, 8.739, 19.049], [5.444, 9.577, 19.607], [7.176, 5.574, 21.486], [9.925, 10.482, 18.343], [7.176, 0.325, 21.479], [5.428, 5.905, 23.297], [0.158, 3.046, 21.282], [3.675, 1.796, 22.865], [8.886, 9.54, 19.734], [1.924, 0.656, 23.282], [5.73, 6.942, 18.734], [5.422, 3.094, 23.25], [1.043, 9.517, 18.823], [1.934, 8.349, 23.229], [3.692, 8.298, 21.277], [0.17, 1.797, 22.864], [8.545, 4.238, 19.525], [3.683, 7.051, 22.865], [4.795, 4.633, 17.66], [8.929, 8.346, 23.242], [10.292, 5.497, 17.811], [1.929, 5.909, 23.288], [1.917, 3.096, 23.232], [5.429, 9.711, 21.761], [1.769, 8.868, 17.036], [8.925, 0.651, 23.29], [3.678, 0.325, 21.471], [5.433, 8.347, 23.24], [7.396, 2.206, 19.364], [4.999, 0.334, 18.068], [5.428, 4.46, 21.773], [2.735, 6.9, 17.283], [3.926, 3.319, 19.154], [0.457, 7.476, 16.304], [6.954, 5.269, 18.453], [5.42, 0.651, 23.288], [6.177, 8.939, 16.971], [7.693, 5.5, 16.49], [7.173, 1.797, 22.872], [3.318, 1.795, 17.908], [8.924, 9.71, 21.763], [2.006, 4.121, 19.555], [8.932, 5.904, 23.294], [3.683, 3.046, 21.284], [5.087, 6.226, 15.685], [3.68, 5.573, 21.48], [1.872, 1.876, 16.319], [5.357, 1.816, 19.399], [0.932, 3.402, 17.218], [5.048, 2.378, 11.724], [8.916, 3.094, 23.248], [7.171, 3.044, 21.287], [1.927, 9.715, 21.757], [5.749, 1.095, 16.302], [0.175, 5.572, 21.48], [4.67, 7.516, 17.237], [1.23, 2.697, 14.521], [0.031, 3.772, 18.989], [9.555, 1.918, 18.888], [0.594, 9.519, 12.7], [7.275, 0.421, 18.339], [1.43, 5.444, 16.602], [8.172, 6.977, 18.611], [0.173, 8.296, 21.28], [7.181, 7.051, 22.872], [9.053, 7.016, 16.812], [7.182, 8.295, 21.282], [3.216, 7.508, 13.063], [3.253, 10.305, 14.254], [-0.09, 4.023, 14.106], [7.943, 1.774, 15.433], [1.143, 7.633, 13.792], [7.061, 3.135, 17.592], [7.258, 5.769, 14.02], [0.872, 5.509, 14.775], [5.725, 3.605, 15.397], [3.409, 1.494, 15.107], [7.493, 10.053, 15.511], [3.129, 3.041, 13.726], [8.238, 7.575, 14.928], [3.101, 4.214, 15.887], [4.0, 4.975, 13.548], [5.931, 8.199, 11.366], [3.194, 9.04, 11.73], [2.197, 9.027, 15.082]]}, "run_times": ["melt and quench of 2 cells with the learned potential PET-MAD, 64 runs (162 atoms): 2,129 to 5,358 s each on 4 vCPUs (AMD EPYC, Intel Xeon).", "r²SCAN relaxation, 128 runs (162 atoms): 332 to 5,263 s each on 16 vCPUs (AMD EPYC, Intel Xeon).", "HSE06 single point, 4 runs (162 atoms): 456 to 1,578 s each on 16 vCPUs (AMD EPYC, Intel Xeon)."]}